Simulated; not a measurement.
{"formula": "NaInO2", "space_group": "R-3m", "property": "the band gap in LAK, TASK, mTASK or HLE17, semilocal stand-ins for a hybrid", "method": {"name": "a meta-GGA made for gaps, starting from the crystal as relaxed in r²SCAN", "program": "VASP 6.6.1", "settings": {"functional": "mTASK"}, "run_in": "mTASK", "in_general": "Each meta-GGA is self-consistent on the ground state's structure and magnetic order, without spin–orbit coupling. Against measured gaps, our mean signed errors for s–p semiconductors and for insulators over 4.5 eV were: TASK +0.1 and −0.5 eV, mTASK +0.4 and +0.5, LAK −0.2 and −2.4, HLE17 −0.3 and −1.7, and r²SCAN −0.6 and −2.5. All were low for oxides with empty d shells, and TASK averaged −0.7 in oxides and fluorides. VASP gives the levels, and our own scripts find the band edges. Any check in GPAW calls Libxc through a wrapper of our own for LAK and HLE17, and makes some of its PAW files afresh."}, "values": {"band_gap_in_mTASK_in_eV": 4.21, "excess_of_the_least_direct_gap_over_the_band_gap_in_mTASK_in_eV": 0.08}, "structure": {"cell": {"a": 3.241, "c": 16.317}, "sites": [["Na", "3a", 0, 0, 0], ["In", "3b", 0, 0, 0.5], ["O", "6c", 0, 0, 0.2381]], "relaxed_in": "r²SCAN", "starting_structure": "a calculated one from the Materials Project"}, "notes_on_the_results": {"notes": ["Band gap in mTASK, by VASP, on the structure that r²SCAN gave: 4.21 eV, indirect, from the zone-boundary point k = (0, 0, 1.5) to Γ. The least direct gap is 4.30 eV, at Γ. Here k is in the reciprocal axes of the conventional cell.", "Band gap in r²SCAN itself, by our DFT code in the ground state: 2.69 eV, indirect, from the zone-boundary point k = (0, 0, 1.5) to Γ."]}, "run_times": {"this_calculation": ["VASP, mTASK ground state and band-edge search (4 atoms, 196 k-points): 2.0 min on 16 vCPUs (AMD EPYC)."]}}